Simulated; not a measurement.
{"step": "AlCpI2* → AlI2* + (Cp)*", "abbreviations": {"Cp": "cyclopentadienyl, C5H5"}, "face": "Al₃Sc(111)", "about": "Part of a network of reactions for the thermal atomic layer deposition of Al3Sc on itself. The slab was cut from the crystal at rev-vdW-DF2's lattice (a = 4.094 Å), and is 7.3 Å thick, with its lowest 50% of atoms held and Al and Sc outermost. In rev-vdW-DF2 it had the lowest surface energy of 9 endings of 5 low-index faces that aren't polar, each in its smallest cell, at chemical potentials midway between those of the film's equilibria with its two neighbouring solids. In rev-vdW-DF2's tests of this slab with Cl, CO and an adatom, a finer k-mesh than the energies' moved an energy of adsorption by up to 0.03 eV (2.3%), a wider cell (where the site was the same) by 0.04 eV (2.8%), and more held layers by 0.11 eV (7.6%), where the percentages are of those energies' mean size.", "method": "Plane-wave PAW DFT in our DFT code. rev-vdW-DF2 made the structures and vibrations, from starts that learned potentials proposed, and r²SCAN+rVV10, optB88-vdW and RPBE are single points on those structures. optB88-vdW is close kin to rev-vdW-DF2, so their agreement shows little, and RPBE has no dispersion, so it binds large fragments too weakly. A star marks what is adsorbed. Each fragment is alone in its cell on a clean face, where a film that grows is crowded and rough. Energies are electronic, with no zero-point energy unless they say so. The slab is Al48Sc16, with its lowest 32 atoms held, in a cell of 1.16 nm² by 25 Å, with a dipole correction. Its k-mesh is 2×2 shifted for structures and 3×3 shifted for energies, which are extrapolated from a Gaussian smearing of 0.2 eV. Each energy had a search for lower electronic states. rev-vdW-DF2's also tested for a magnet, and the other methods have spin only where it found one. Wavenumbers are with the slab held still, so by the reduced mass the stretch of a bond to one of its atoms is too low, by up to about half where that atom is much the lighter. Reactants and products are each at their lowest found, and apart, from runs that aren't among those timed here. Free molecules and solids were relaxed in rev-vdW-DF2 too, in cells and meshes of their own, and each method has one cutoff for them and the slab. Atoms count as bonded within 1.22 times the sum of their covalent radii plus 0.1 Å, and hollows of different stacking aren't told apart.", "search": "The learned potential PET-MAD began 32 scans, and refined the lowest, which it also tried at 24 other places. Another learned potential climbed from 32 copies of the lowest tops. DFT tried 2 of the lowest paths, and a lower one may exist. Moves between sites and conformers are taken to be faster than the step. One calculator jumped between all these structures, which is the likely cause of any warning on its trajectory's energy.", "known_errors": ["Against 15 barriers of small molecules on Ru, Rh, Ir and NiAl, derived from measurements (three are those of functionals that match molecular beams, one of them RPBE), the mean absolute error was 0.41 eV (46% of the mean size) in rev-vdW-DF2, 0.50 (55%) in r²SCAN+rVV10, 0.35 (39%) in optB88-vdW and 0.16 (18%) in RPBE. On average rev-vdW-DF2 put the 7 from the gas 0.56 eV (77%) too low, the 5 splittings on the surface 0.29 eV (31%) too low and the 3 recombinations 0.28 eV (22%) too high. In rev-vdW-DF2, 29 differences between them of over 0.2 eV (0.87 on average) were 58% off, and 86% had the right sign. So rev-vdW-DF2 missed our pass mark (0.2 eV and 25%, with differences under 50% off and 85% right in sign). RPBE met it. Trends between faces are barely tested. No measured case had a halogen, a precursor or a large ligand, or was on Mo or a silicide.", "In all 26 whole reactions that were checked against tabulated enthalpies (of metal halides, carbonyls and RuO₄), all four methods put the way from the gaseous precursor to the film too far uphill, by a mean 1.6 to 1.9 eV a molecule (47% to 57% of the mean size). Their spread doesn't show this error, and how it's shared among the steps is unknown.", "A random 162 steps were searched again on PET-MAD alone, about three times as hard and from another seed. In rev-vdW-DF2 its top was over 0.1 eV lower (about 14% of a typical barrier) in 24, and that much higher in 11. Only 10 of the lower ones were converged saddles that lead to the products, and those were at most 0.5 eV lower.", "As a test of the program alone, VASP made r²SCAN+rVV10 single points on the same structures for 1099 steps of smaller fragments without spin. Its barriers differed from our DFT code's by a mean 0.004 eV (0.6% of their mean size), and by at most 0.03."], "outcome": "The top is a saddle that was converged on DFT's forces, with a negative curvature along its mode. DFT relaxations from its two sides gave the structures before and after it. Those could stop at 0.05 eV/Å, so either may be a shelf and no true minimum.", "top_above_the_reactants_eV": {"rev-vdW-DF2": 0.24, "r²SCAN+rVV10": 0.19, "optB88-vdW": 0.23, "RPBE": 0.15, "range": "0.09 eV, 44% of their mean size (0.05 eV without RPBE)"}, "top_above_the_free_molecule_eV": {"rev-vdW-DF2": -2.22, "r²SCAN+rVV10": -2.19, "optB88-vdW": -2.3, "RPBE": -0.74, "range": "1.56 eV, 84% of their mean size (0.11 eV without RPBE)", "signs": "agree"}, "reaction_energy_eV": {"rev-vdW-DF2": -0.46, "r²SCAN+rVV10": -0.43, "optB88-vdW": -0.4, "RPBE": -0.45, "range": "0.06 eV, 14% of their mean size (0.06 eV without RPBE)", "signs": "agree"}, "rates": {"about": "By transition-state theory, at kT/h over the highest in free energy of the top and the two sides, with no tunnelling, diffusion or count of equivalent paths. Where two fragments meet, a constant is per site, and is to be multiplied by both coverages. The adsorbate's atoms vibrate harmonically on a rigid slab, with imaginary modes and those under 50 cm⁻¹ raised to that, which understates the entropy of what is loosely bound.", "°C": [200, 300, 400], "forward": {"rev-vdW-DF2_zero_point_change_to_the_top_eV": -0.01, "rev-vdW-DF2_prefactor_over_the_top_at_300_°C_per_s": "3.2e+12", "log10_rate_constant_per_s": {"rev-vdW-DF2": [10.0, 10.5, 10.8], "r²SCAN+rVV10": [10.6, 10.9, 11.2], "optB88-vdW": [10.1, 10.5, 10.9], "RPBE": [11.0, 11.3, 11.5], "range": [1.0, 0.8, 0.7], "range_without_RPBE": [0.6, 0.4, 0.4]}}, "backward": {"rev-vdW-DF2_zero_point_change_to_the_top_eV": -0.04, "rev-vdW-DF2_prefactor_over_the_top_at_300_°C_per_s": "3.0e+12", "log10_rate_constant_per_s": {"rev-vdW-DF2": [5.4, 6.7, 7.5], "r²SCAN+rVV10": [6.2, 7.3, 8.1], "optB88-vdW": [6.1, 7.2, 8.0], "RPBE": [6.4, 7.5, 8.3], "range": [1.0, 0.8, 0.8], "range_without_RPBE": [0.8, 0.6, 0.6]}}, "from_the_gas": {"about": "Of an ideal gas that is trapped at every collision, and then either leaves or takes this step, on 15 sites a nm².", "collisions_per_site_and_s_at_10_Pa": [4300.0, 3900.0, 3600.0], "log10_chance_per_collision": {"rev-vdW-DF2": [0.0, 0.0, 0.0], "r²SCAN+rVV10": [0.0, 0.0, 0.0], "optB88-vdW": [0.0, 0.0, 0.0], "RPBE": [0.0, 0.0, -0.1], "range": [0.0, 0.0, 0.1], "range_without_RPBE": [0.0, 0.0, 0.0]}}}, "in_rev-vdW-DF2": {"apart": {"AlCpI2*": "Al to 2 Al and 1 Sc; C to 1 Sc; I to 1 Sc (×2)", "AlI2*": "Al to 2 Al and 1 Sc; I to 1 Sc (×2)", "(Cp)*": "C to 1 Sc (×5)"}, "along_the_path": {"before": {"eV_against_the_top_on_the_structures_mesh": -0.27, "parting_Al1–C8_Å": 2.09, "bonded": "Al to 2 Al and 1 Sc; C to 1 Sc; I to 1 Sc (×2)"}, "top": {"eV_against_the_top_on_the_structures_mesh": 0.0, "parting_Al1–C8_Å": 2.2, "bonded": "Al to 3 Al; C to 1 Sc (×2); I to 1 Sc (×2)"}, "after": {"eV_against_the_top_on_the_structures_mesh": -0.57, "parting_Al1–C8_Å": 3.79, "bonded": "Al to 2 Al and 1 Sc; C to 1 Sc (×5); I to 1 Sc (×2)"}}, "at_the_top": {"bonds_to_the_slab_Å": {"Al1–Al(s)": [2.7, 2.71, 2.73], "C2–Sc(s)": [2.58], "C4–Sc(s)": [2.58], "I12–Sc(s)": [3.03], "I13–Sc(s)": [3.03]}, "own_bonds_Å": {"C2–C4": 1.44, "C4–C6": 1.4, "Al1–C8": 2.2, "C6–C8": 1.45, "C2–C10": 1.4, "C8–C10": 1.45, "Al1–I12": 2.8, "Al1–I13": 2.8}, "bader_charge_e": -0.86, "bader_charges_e": {"Al1": 1.15, "C2": -0.17, "C4": -0.17, "C6": -0.08, "C8": -0.45, "C10": -0.08, "I12": -0.68, "I13": -0.68}, "work_function_eV": {"clean": 4.43, "with_it": 4.44}, "d_band_centre_of_the_bonded_atoms_when_clean_eV": 1.95, "largest_move_of_a_slab_atom_Å": 0.63, "wavenumbers_cm-1": "35i 18 33 40 52 57 65 78 116 120 158 205 210 221 264 585 608 663 728 760 820 822 866 871 975 978 1041 1045 1097 1219 1297 1352 1395 1434 3023 3105 3115 3129 3133", "structure_Å": "Al1 0.00 0.00 1.86; C2 -0.75 3.81 2.85; H3 -1.39 4.69 2.75; C4 0.69 3.82 2.85; H5 1.33 4.70 2.76; C6 1.14 2.53 3.12; H7 2.17 2.21 3.23; C8 -0.02 1.67 3.30; H9 -0.01 0.88 4.05; C10 -1.18 2.51 3.12; H11 -2.21 2.19 3.21; I12 2.17 -1.34 3.01; I13 -2.16 -1.36 3.01; Al(s) 0.00 -1.72 -0.25; Al(s) -1.47 0.86 -0.24; Al(s) 1.48 0.87 -0.23; Sc(s) 0.00 3.27 0.43; Sc(s) 2.84 -1.64 0.07; Sc(s) -2.83 -1.64 0.07"}}, "notes": ["No barrier was sought between the gas and its adsorbed state."], "run_times": ["a search for a fragment's poses with the learned potential PET-MAD (77 atoms): 1,059 s on 16 vCPUs (AMD EPYC).", "a search for a step's saddles with the learned potential PET-MAD (77 atoms): 1,503 s on 16 vCPUs (AMD EPYC).", "rev-vdW-DF2 search for a saddle and its ends in our DFT code, with the learned potential PET-MAD choosing the steps, 2 runs (77 atoms): 507 to 597 s each on 16 vCPUs (AMD EPYC).", "rev-vdW-DF2 relaxation of a slab in our DFT code (64 atoms): 17 s on 16 vCPUs (AMD EPYC).", "rev-vdW-DF2 single point on a slab in our DFT code, with a search for lower electronic states, 3 runs (64 to 77 atoms): 14 to 245 s each on 16 vCPUs (AMD EPYC).", "r²SCAN+rVV10 single point on a slab in our DFT code, with a search for lower electronic states, 2 runs (64 to 77 atoms): 59 to 131 s each on 16 vCPUs (AMD EPYC).", "optB88-vdW single point on a slab in our DFT code, with a search for lower electronic states, 2 runs (64 to 77 atoms): 23 to 43 s each on 16 vCPUs (AMD EPYC).", "RPBE single point on a slab in our DFT code, with a search for lower electronic states, 2 runs (64 to 77 atoms): 12 to 45 s each on 16 vCPUs (AMD EPYC).", "searches for saddles and their ends with a learned potential, and not DFT (77 atoms): 20 s on one shared H100.", "rev-vdW-DF2 force constants of an adsorbate by finite differences in our DFT code, 3 runs (77 atoms): 302 to 428 s each on 16 vCPUs (AMD EPYC)."]}